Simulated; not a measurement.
{"formula": "Gd2Y2CBr5", "space_group": "C2/m", "property": "magnetic ground state among collinear orders", "method": {"name": "r²SCAN+rVV10", "program": "dft", "known_error": "On compounds whose moments are Gd's in our tests, it told rightly whether a magnet has a net moment or is an antiferromagnet in 74 of 88, and gave a net moment to 14 of the 68 antiferromagnets. Its competing phases and elements may have used any of our builds. Put on one zero, their energies agreed within 0.13 meV per atom in nine of ten, but about one magnetic run in fifty ended in another state."}, "notes": ["The moments are spins alone, and a site's is that within a sphere whose radius is about 0.4 of its atom's shortest bond.", "The polarisation is averaged over about 0.1 eV.", "Without a U, r²SCAN+rVV10 can turn an insulating oxide or halide with moments into a metal."], "caution": "Some of these results are doubtful; see the notes after them.", "values": {"magnetic_order": "ferrimagnetic", "kind_of_order_is_decided_in_this_method": false, "net_moment_μB_per_formula_unit": 0.32, "magnetisation_T": 0.014, "site_moments_μB": {"Gd": [7.03, -7.03], "Y": 0.04}, "spin_polarisation_at_fermi_level_percent": 22, "list_of_orders": [{"order": "the ground state's order (spins opposed in all of the Gd–Gd pairs at 3.31 Å, all at 3.81 Å, all at 4.75 Å, none at 6.09 Å and half at 8.78 Å)", "energy_meV_per_magnetic_atom": -22}, {"order": "spins opposed in all of the Gd–Gd pairs at 3.31 Å, all at 3.81 Å, none at 4.75 Å, all at 6.09 Å and half at 8.78 Å", "energy_meV_per_magnetic_atom": -19.4}, {"order": "parallel spins", "energy_meV_per_magnetic_atom": 0}, {"order": "spins opposed in none of the Gd–Gd pairs at 3.31 Å, all at 3.81 Å, none at 4.75 Å, all at 6.09 Å and half at 8.78 Å", "energy_meV_per_magnetic_atom": 0.5}]}, "structure": {"cell": {"a": 17.473, "b": 3.808, "c": 8.066, "beta": 103.7}, "sites": [["Gd", "4i", 0.4998, 0, 0.206], ["Y", "4i", 0.1416, 0, 0.0747], ["C", "2a", 0, 0, 0], ["Br", "2c", 0, 0, 0.5], ["Br", "4i", 0.3271, 0, 0.1733], ["Br", "4i", 0.3307, 0, 0.6541]], "relaxed_in": "r²SCAN+rVV10", "starting_structure": "a calculated one from the Open Quantum Materials Database"}, "ground_state": {"method": "r²SCAN+rVV10", "program": "dft", "energy_above_hull_meV_per_atom": 4}, "notes_on_the_results": {"notes": ["By their coarse meshes of k-points, the list's energies can be several meV off.", "The magnetic order is undecided, since the runs disagree on how the lowest states rank. One of them has opposed spins and no net moment, and the values are for another. Spins are opposed in all of the Gd–Gd pairs at 3.32 Å and in all at 3.81 Å. The pairs that Br bridges at over 140° are Gd–Br–Gd at 6.08 Å (180°), all parallel.", "This is the lowest state found from 12 collinear starts. The list's distances and energies, per Gd, are from rougher runs with fewer k-points, on the structure relaxed from parallel spins. With the two compared states relaxed and with the full k-points, this state lies 27 meV per Gd below parallel spins. The list leaves out further states, from +3.8 up.", "r²SCAN+rVV10 can choose the wrong magnetic order in a metal."]}}